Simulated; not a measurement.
{"fragment": "CH3CN", "formula": "C2H3N", "covered_by": "Al*, 13 in the cell, or 14.3 a nm²", "face": "CoAl(110)", "about": "Part of a network of reactions for the thermal atomic layer deposition of CoAl on itself. The slab was cut from the crystal at rev-vdW-DF2's lattice (a = 2.839 Å), and is 6.2 Å thick, with its lowest 50% of atoms held and Al and Co outermost. It's the face that NiAl and RhAl have lowest in rev-vdW-DF2, and its surface energy is 5% above that of CoAl's own lowest, (210), at the middle of the film's range of chemical potentials. In rev-vdW-DF2's tests of this slab with Cl, CO and an adatom, a finer k-mesh than the energies' moved an energy of adsorption by up to 0.02 eV (0.8%), a wider cell (where the site was the same) by 0.006 eV (0.3%), and more held layers by 0.04 eV (1.9%), where the percentages are of those energies' mean size. The clean slab has no moment in rev-vdW-DF2, but r²SCAN+rVV10 has a magnetic state that is 41 meV an atom lower, which isn't used.", "method": "Plane-wave PAW DFT in our DFT code. rev-vdW-DF2 made the structures and vibrations, from starts that learned potentials proposed, and r²SCAN+rVV10, optB88-vdW and RPBE are single points on those structures. optB88-vdW is close kin to rev-vdW-DF2, so their agreement shows little. RPBE has no dispersion, so it binds large fragments too weakly, to the slab and to each other. A star marks what is adsorbed. Energies are electronic, with no zero-point energy unless they say so. PET-MAD ran with D3 dispersion. The slab is Al32Co32, with its lowest 32 atoms held, in a cell of 0.91 nm² by 27.5 Å, with a dipole correction. Its k-mesh is 2×2 shifted for structures and 3×3 shifted for energies, which are extrapolated from a Gaussian smearing of 0.2 eV. Each energy had a search for lower electronic states. rev-vdW-DF2's also tested for a magnet, and the other methods have spin only where it found one. In a bond or a structure the slab's atoms are marked (s) and the layer's (l), and z is from the slab's highest atom under the layer alone. Atoms count as bonded within 1.22 times the sum of their covalent radii plus 0.1 Å, and hollows of different stacking aren't told apart. Wavenumbers are with the slab held still, so by the reduced mass the stretch of a bond to one of its atoms is too low, by up to about half where that atom is much the lighter. The layer is held still too, so the stretch of a heavy atom's bond to one of its light atoms can be several times too low. The layer serves as the surface. Its atoms stay near their places in the lowest arrangement found in which all touch the slab, and none of the slab's moves by over about 1.8 Å. Each energy is taken against that layer alone. Whatever the equation names is added to the whole layer. Whether such a layer would form, or last at a process's temperature, isn't tested here.", "the_layer_alone_in_rev-vdW-DF2": {"copies_by_their_bonds": {"Al to 2 Al and 2 Co": 8, "Al to 2 Al": 3, "no bond to the slab": 2}, "contacts_of_bonding_length_between_copies": {"Al–Al": 30}}, "known_errors": ["Against 9 binding energies of H, O and small molecules on Ru, Rh and Ir, derived from measurements, the mean absolute error was 0.33 eV (29% of the mean size) in rev-vdW-DF2, 0.49 (43%) in r²SCAN+rVV10, 0.33 (29%) in optB88-vdW and 0.29 (25%) in RPBE. In rev-vdW-DF2, all of them were too strong. RPBE's error is mostly that of NH₃ and two alkanes, which it binds too weakly or not at all. In rev-vdW-DF2, 7 differences between them of over 0.2 eV (0.61 on average) were 25% off, and 100% had the right sign. So rev-vdW-DF2 missed our pass mark (0.2 eV and 25%, with differences under 50% off and 85% right in sign). Trends between faces are barely tested. No measured case had a halogen, a precursor or a large ligand, or was on Mo or a compound.", "That check is of clean faces. Among spectators only two values were checked, water's binding among O on Ru and CO's barrier to burning among O on Rh (with 0.44 of a layer, against the measured 0.5), and the mean absolute error was 0.18 eV (20% of the mean size) in rev-vdW-DF2, 0.33 (37%) in r²SCAN+rVV10, 0.18 (21%) in optB88-vdW and 0.27 (30%) in RPBE. These are too few for a pass.", "A lower arrangement may exist. A fragment that is no step's reactant has seldom had such a start.", "Of 161 random states and tops on covered faces, a search twice as long from another seed found one lower by over 0.1 eV for 29 (18%), by 1.12 eV at most, and only a higher one for 25. It found one for 1 of the 2 that had none.", "In 14 random cases with no spin in the narrower cells, VASP's r²SCAN+rVV10 gave the saddles' heights over their two ends within 0.008 eV of this program's on average (1.0% of their mean size), and 0.04 eV at worst."], "search": "The learned potential PET-MAD relaxed 112 starts, and then 64 changes to the lowest. Another learned potential relaxed the lowest again, with more starts. DFT relaxed 5 of the proposed structures.", "reaction": "CH3CN(g) → CH3CN*", "its_energy_eV": {"covered": {"rev-vdW-DF2": -1.39, "r²SCAN+rVV10": -1.49, "optB88-vdW": -1.44, "RPBE": -0.54, "range": "0.95 eV, 78% of their mean size (0.10 eV without RPBE)", "signs": "agree"}, "clean": {"rev-vdW-DF2": -2.17, "r²SCAN+rVV10": -2.52, "optB88-vdW": -2.06, "RPBE": -1.17}}, "rise_from_the_clean_face_eV": {"rev-vdW-DF2": 0.78, "r²SCAN+rVV10": 1.02, "optB88-vdW": 0.62, "RPBE": 0.63, "range": "0.40 eV, 52% of their mean size (0.40 eV without RPBE)", "signs": "agree"}, "in_rev-vdW-DF2": {"bonded": "C to 1 Al; N to 2 Al", "bonded_on_the_clean_face": "C to 1 Al and 2 Co; N to 1 Al and 2 Co", "bonds_to_the_slab_Å": {"C5–Al(l)": [2.07], "N6–Al(l)": [1.88, 1.92]}, "own_bonds_Å": {"C1–H2": 1.1, "C1–H3": 1.1, "C1–H4": 1.1, "C1–C5": 1.5, "C5–N6": 1.31}, "bader_charge_e": "not given, as its basins were doubtful", "work_function_eV": {"the_layer_alone": 4.09, "with_it": 3.79}, "structure_Å": "C1 0.00 0.00 5.08; H2 -0.86 0.08 5.77; H3 0.59 0.92 5.16; H4 0.61 -0.86 5.42; C5 -0.51 -0.24 3.69; N6 -1.10 -1.39 3.43; Al(l) -0.28 0.98 2.04; Al(l) -1.12 -3.26 3.27; Al(l) -2.13 -1.08 1.84"}, "run_times": ["a search for a fragment's layers with the learned potential PET-MAD (84 atoms): 1,540 s on 16 vCPUs (AMD EPYC).", "anneals by molecular dynamics, and relaxations with a learned potential, and not DFT (77 atoms): 107 s on one shared H100.", "relaxations with a learned potential, and not DFT, 2 runs (77 to 83 atoms): 1 to 31 s each on one shared H100.", "rev-vdW-DF2 relaxation of a slab in our DFT code, 10 runs (77 to 83 atoms): 40 to 336 s each on 16 vCPUs (AMD EPYC, Intel Xeon).", "rev-vdW-DF2 single point on a slab in our DFT code, with a search for lower electronic states, 4 runs (77 to 83 atoms): 37 to 769 s each on 16 vCPUs (AMD EPYC, Intel Xeon).", "a search for a fragment's poses with the learned potential PET-MAD (83 atoms): 522 s on 16 vCPUs (Intel Xeon).", "r²SCAN+rVV10 single point on a slab in our DFT code, with a search for lower electronic states, 2 runs (77 to 83 atoms): 101 to 196 s each on 16 vCPUs (AMD EPYC, Intel Xeon).", "optB88-vdW single point on a slab in our DFT code, with a search for lower electronic states, 2 runs (77 to 83 atoms): 34 to 53 s each on 16 vCPUs (AMD EPYC).", "RPBE single point on a slab in our DFT code, with a search for lower electronic states, 2 runs (77 to 83 atoms): 24 to 29 s each on 16 vCPUs (AMD EPYC).", "rev-vdW-DF2 force constants of an adsorbate by finite differences in our DFT code (83 atoms): 838 s on 16 vCPUs (Intel Xeon)."]}